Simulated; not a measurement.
{"material": "amorphous Sn₄₉In₂₉Zn₂₂ oxide", "family": "amorphous oxide semiconductors", "design": {"base": "Sn", "second": "Zn", "second_percent": 22, "third": "In", "third_percent": 29, "fourth": null, "fourth_percent": 0}, "nominal_atomic_percent": {"In": 11.01, "O": 62.05, "Sn": 18.6, "Zn": 8.35}, "method": "One cell of this glass, which learned potentials quenched from the melt and DFT then relaxed. One cell's values scatter about the glass's. Springs kept the hot anions from pairing. So fast a quench leaves more disorder than a real glass has, and the composition may really crystallise or unmix. VASP then calculated the cells in r²SCAN+rVV10 at one k-point, without spin. A cell counts as relaxed if no force is over 0.15 eV/Å. A learned potential proposes how the ions follow a strain or a field, and directions in which it slides are pinned. That can leave one cell's modulus a fifth too high. The moduli are Voigt's averages, an upper bound. Neighbours are counted within 1.32 times the cation's usual distance to its three nearest anions, and their means are over the cations. The mean bond length averages each kind of bond's median. The formation energy is from the elements' crystals and molecules, whose runs had their own cutoff and k-meshes, with no correction. The electrons' responses are plain r²SCAN's. ε∞ is from our DFT code, by perturbation theory on a 3×3×3 mesh, with the cells as VASP had relaxed them. The ions' part of κ is VASP's, with Born charges from a finite field at one k-point. The spectrum is VASP's, of independent electrons on a 3×3×3 mesh, with the empty bands raised by HSE06's shift. Tauc's line is fitted where α is 30,000 to 200,000 per cm, and no gap is given where it ends well below the cells' lowest transitions. The index is at 633 nm, from our DFT code's ε∞, with that spectrum's dispersion.", "check_against_measurements": {"summary": "Against measurements on dense films and bulk glasses of oxides and oxynitrides, this method's mean error, and its root-mean-square error in a change, were: density 1% low and 5% (45 cases); Young's modulus 18% low and 21% (29 cases); index 1% high and 3% (34 cases); dielectric constant κ 3% low and 37% (76 cases); Tauc gap 13% low and 23% (31 cases, and 1 with no value). Over amorphous materials of all sorts, they were 1% high and 2% for 50 bond lengths, and 1% high and 13% for 53 coordination numbers. No formation energy or thermal conductivity was compared. Those cases had ε∞ from VASP's finite field at one k-point, so the index and κ with our DFT code's ε∞ haven't been compared with measurements.", "properties": {"density": {"bar": "met", "least_change_taken_as_resolved": "12%"}, "Young's modulus": {"bar": "missed, with an error in a change of 21% (23% among films), against a bar of 11% and 64% for predicting no change", "least_change_taken_as_resolved": "26%"}, "refractive index": {"bar": "missed, with an error in a change of 4.1% among films, against a bar of 3.5% and 19% for predicting no change", "least_change_taken_as_resolved": "7%"}, "dielectric constant κ": {"bar": "missed, with an error in a change of 37% (45% among films), against a bar of 15% and 90% for predicting no change", "least_change_taken_as_resolved": "57%"}, "mean bond length": {"bar": "missed, with an error in a change of 2.7% among films, against a bar of 2% and 22% for predicting no change", "least_change_taken_as_resolved": "4%"}, "mean coordination number": {"bar": "missed, with an error in a change of 13% (15% among films), against a bar of 10% and 69% for predicting no change", "least_change_taken_as_resolved": "17%"}}}, "atoms_in_the_cell": {"In": 10, "O": 62, "Sn": 19, "Zn": 9}, "density_g_per_cm3": 6.373, "youngs_modulus_gpa": 87.152, "mean_coordination": 5.447, "mean_bond_length_angstrom": 2.08, "formation_energy_ev_per_atom": -1.703, "static_dielectric_constant": 14.532, "refractive_index": 2.136, "bulk_modulus_gpa": 90.619, "shear_modulus_gpa": 32.527, "electronic_dielectric_constant": 4.292, "hse06_gap_between_levels_at_gamma_ev": 2.052, "failures": [], "structure_from_the_learned_potential": {"cubic_cell_side_angstrom": 10.936, "positions_angstrom": {"In": [[9.345, 5.679, 5.018], [8.626, 2.142, 3.246], [10.416, 7.402, 0.326], [4.697, 5.081, 8.153], [4.359, 5.559, 2.676], [1.576, 0.518, 7.29], [0.866, 1.723, 1.371], [3.154, 8.042, 7.727], [0.377, 5.808, 7.803], [1.26, 10.086, 10.433]], "O": [[5.333, 8.946, 7.85], [2.029, 1.129, 10.677], [1.192, 7.515, 6.922], [5.841, 5.512, 1.15], [10.808, 4.239, 6.406], [6.086, 6.46, 7.044], [8.325, 4.949, 0.389], [10.34, 10.753, 0.465], [0.526, 2.047, 8.383], [7.664, 10.472, 10.839], [1.975, 8.918, 4.062], [3.268, 6.157, 0.855], [2.779, 4.92, 7.081], [7.922, 10.631, 3.15], [4.61, 10.911, 0.036], [7.874, 7.492, 4.785], [10.598, 1.364, 3.204], [3.4, 3.636, 9.697], [1.728, 3.677, 4.21], [5.482, 2.531, 0.291], [3.59, 6.565, 9.204], [9.291, 4.61, 8.665], [10.8, 7.413, 9.23], [10.298, 9.401, 5.759], [7.903, 1.919, 1.168], [1.07, 0.59, 5.221], [3.782, 7.501, 5.759], [10.298, 2.572, 0.186], [1.913, 0.125, 2.291], [5.127, 3.72, 6.461], [9.457, 6.753, 6.947], [4.667, 0.563, 5.539], [6.476, 5.113, 9.301], [2.997, 9.965, 6.831], [5.42, 9.136, 4.328], [4.463, 3.699, 3.836], [7.352, 3.889, 2.973], [8.513, 7.771, 0.98], [5.884, 8.163, 10.616], [6.442, 0.298, 8.434], [7.905, 7.39, 9.198], [8.607, 1.726, 8.726], [2.11, 2.431, 6.394], [9.595, 1.825, 6.046], [2.934, 9.117, 9.596], [3.883, 8.583, 1.709], [7.873, 4.603, 6.019], [5.752, 5.88, 4.186], [2.459, 6.18, 3.344], [10.089, 9.226, 3.037], [0.046, 6.436, 4.082], [7.073, 1.999, 4.69], [5.247, 0.573, 2.61], [8.692, 9.703, 8.211], [3.575, 1.232, 8.339], [0.877, 4.629, 9.442], [7.445, 10.349, 5.744], [0.504, 10.116, 8.467], [1.867, 3.635, 1.558], [1.148, 8.445, 0.826], [10.082, 3.862, 3.732], [0.294, 5.565, 0.981]], "Sn": [[3.318, 3.71, 5.507], [0.316, 2.505, 5.031], [3.915, 1.68, 10.258], [6.853, 3.734, 1.036], [4.785, 10.872, 7.41], [7.148, 6.578, 10.904], [9.832, 2.935, 7.692], [10.324, 8.643, 7.642], [6.933, 9.319, 9.158], [9.057, 1.087, 10.55], [6.182, 0.177, 4.289], [3.898, 7.882, 10.791], [6.335, 3.919, 4.788], [5.824, 7.478, 5.359], [2.189, 4.811, 10.883], [7.813, 5.819, 7.857], [8.714, 9.279, 4.576], [0.643, 10.376, 3.693], [0.804, 4.951, 2.916]], "Zn": [[3.592, 9.504, 4.98], [6.247, 0.602, 0.941], [2.027, 3.297, 8.22], [3.776, 10.526, 1.856], [10.022, 4.374, 10.582], [2.183, 7.924, 2.356], [8.156, 0.422, 7.229], [1.736, 7.185, 5.051], [8.777, 9.689, 1.516]]}}, "structure_relaxed_by_dft": {"cubic_cell_side_angstrom": 10.91, "positions_angstrom": {"In": [[9.316, 5.661, 5.0], [8.599, 2.111, 3.241], [10.402, 7.422, 0.356], [4.672, 5.055, 8.152], [4.36, 5.514, 2.682], [1.542, 0.505, 7.258], [0.891, 1.752, 1.373], [3.131, 8.017, 7.713], [0.384, 5.79, 7.786], [1.28, 10.075, 10.41]], "O": [[5.338, 8.913, 7.793], [2.033, 1.152, 10.639], [1.174, 7.506, 6.917], [5.852, 5.504, 1.172], [10.777, 4.238, 6.37], [6.058, 6.433, 7.036], [8.326, 4.945, 0.393], [10.318, 10.689, 0.444], [0.478, 2.033, 8.344], [7.636, 10.45, 10.803], [1.957, 8.893, 4.058], [3.293, 6.153, 0.877], [2.761, 4.923, 7.052], [7.915, 10.618, 3.148], [4.599, 10.884, 0.026], [7.841, 7.46, 4.758], [10.57, 1.352, 3.168], [3.415, 3.646, 9.66], [1.738, 3.648, 4.175], [5.461, 2.546, 0.309], [3.537, 6.531, 9.208], [9.268, 4.612, 8.642], [10.762, 7.383, 9.233], [10.264, 9.388, 5.755], [7.901, 1.912, 1.152], [1.065, 0.585, 5.184], [3.757, 7.477, 5.753], [10.284, 2.559, 0.183], [1.909, 0.117, 2.26], [5.114, 3.685, 6.465], [9.423, 6.751, 6.924], [4.639, 0.574, 5.517], [6.458, 5.101, 9.293], [2.973, 9.94, 6.815], [5.389, 9.112, 4.303], [4.46, 3.66, 3.827], [7.339, 3.869, 2.98], [8.486, 7.749, 1.002], [5.865, 8.139, 10.577], [6.404, 0.313, 8.417], [7.888, 7.384, 9.175], [8.554, 1.749, 8.702], [2.098, 2.416, 6.377], [9.552, 1.816, 6.003], [2.95, 9.114, 9.559], [3.915, 8.574, 1.723], [7.863, 4.566, 6.034], [5.727, 5.852, 4.212], [2.475, 6.153, 3.358], [10.061, 9.167, 3.014], [0.049, 6.423, 4.077], [7.059, 1.979, 4.706], [5.237, 0.598, 2.611], [8.665, 9.692, 8.197], [3.567, 1.251, 8.31], [0.882, 4.613, 9.422], [7.41, 10.287, 5.738], [0.511, 10.073, 8.454], [1.898, 3.651, 1.532], [1.204, 8.42, 0.815], [10.062, 3.852, 3.702], [0.308, 5.58, 0.989]], "Sn": [[3.308, 3.693, 5.499], [0.314, 2.5, 5.007], [3.922, 1.686, 10.221], [6.86, 3.729, 1.034], [4.753, 10.843, 7.386], [7.137, 6.566, 10.881], [9.773, 2.943, 7.647], [10.288, 8.615, 7.639], [6.904, 9.301, 9.133], [9.052, 1.073, 10.506], [6.163, 0.165, 4.285], [3.886, 7.88, 10.776], [6.326, 3.896, 4.796], [5.789, 7.469, 5.361], [2.214, 4.844, 10.836], [7.789, 5.812, 7.843], [8.696, 9.239, 4.565], [0.629, 10.344, 3.656], [0.815, 4.948, 2.905]], "Zn": [[3.56, 9.498, 4.958], [6.234, 0.607, 0.943], [2.014, 3.266, 8.21], [3.769, 10.514, 1.853], [10.024, 4.367, 10.561], [2.209, 7.898, 2.369], [8.123, 0.434, 7.201], [1.724, 7.155, 5.049], [8.726, 9.668, 1.506]]}}, "run_times": ["r²SCAN response to a field in our DFT code, 4 runs (97 to 103 atoms): 28 to 45 s each on one H100."]}